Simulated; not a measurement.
{"formula": "Cu3Al", "space_group": "Pmmn", "property": "surface energy and work function", "of": {"face": "(0 1 0)", "termination": "half a plane of Cu, with CuAl at 1.28 Å beneath it as cut"}, "method": {"name": "r²SCAN on a slab", "program": "dft", "known_error": "In our r²SCAN tests, work functions were 0.2 eV too low on average and up to 0.7 (37 faces of 16 crystals), and five elements' mean surface energies within 21% of measurement; compounds' are untested."}, "notes": ["The surface stress is rough: in our test on one face of a metal, it went from 0.8 to 1.9 N/m with the mesh and the thickness.", "The cut leaves half of one plane on each side, and a face that ends in a whole plane can have very different values.", "The cut breaks 31.9 Cu–Al (2.56 to 2.59 Å) and 31.9 Cu–Cu (2.55 to 2.60 Å) bonds per nm², for the two new faces together.", "The slab is bare and stoichiometric. A learned potential (PET-OMat) chose its cut and starting positions, from which r²SCAN relaxed it. A reconstruction may have been missed, and no other thickness was tried."], "structure": {"origin_choice": 2, "cell": {"a": 4.189, "b": 5.12, "c": 4.492}, "sites": [["Cu", "2a", 0.25, 0.25, 0.1663], ["Cu", "4e", 0.25, 0.0009, 0.6629], ["Al", "2b", 0.25, 0.75, 0.1635]], "relaxed_in": "r²SCAN", "starting_structure": "a calculated one from the Materials Project", "slab": {"atoms": 48, "thickness_A": 15.4, "surface_cell": {"a": 4.19, "b": 8.98, "gamma": 90.0}}}, "values": {"surface_energy_J_per_m2": 1.72, "work_function_eV": 4.53, "tensile_surface_stress_averaged_over_directions_N_per_m": 1.4, "outer_atoms_move_out_from_slab_middle_A": {"Cu": -0.18}}, "ground_state": {"method": "r²SCAN", "program": "dft", "energy_above_hull_meV_per_atom": 0, "magnetic_order": "none"}, "notes_on_the_results": {"notes": ["Another cut of this face gives 1.77 J/m², as the mean of its two sides.", "Another cut of this face gives 1.72 J/m²."]}, "run_times": {"this_property": ["The learned potential PET-OMat, first guess at the structure, which DFT may not use (8 atoms): 12 s on 4 vCPUs (AMD EPYC).", "The learned potential PET-OMat, screening and relaxations of candidate slabs, 3 runs (at most 112 atoms): from 24 s (1 face) to 87 s (12 faces) on 16 vCPUs (AMD EPYC), summing to 2.6 min.", "r²SCAN relaxation in a fixed cell, 6 runs (cell with vacuum, 4 steps): from 55 s (24 atoms, 72 k-points) to 11 min (48 atoms, 45 k-points) on 16 vCPUs (AMD EPYC), summing to 21 min.", "r²SCAN single point, 10 runs: from 8 s (8 atoms, 2,145 k-points) to 4.1 min (48 atoms, 91 k-points, cell with vacuum) on 16 vCPUs, summing to 10 min.", "Together these used 9.2 vCPU-hours.", "These runs were for 6 cuts of its faces together."]}}